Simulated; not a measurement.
{"formula": "Na3Si3N5", "space_group": "P-1", "property": "relaxed structure and formation energy", "method": {"name": "r²SCAN", "program": "dft", "known_error": "On compounds other than oxides and halides in our tests, it missed measured formation enthalpies by 0.06 eV per atom and volumes by 1.6% on average. Its competing phases and elements may have used any of our builds. Put on one zero, their energies agreed within 0.13 meV per atom in nine of ten, but about one magnetic run in fifty ended in another state."}, "notes": ["A learned potential took the relaxation's first steps, and DFT finished it. No distortion of lower symmetry was looked for, except any that an order of spins or orbitals brings, so the crystal may be unstable against one.", "The hull is built from a list of measured and predicted phases of these elements, in the same method. Most of those were relaxed by a learned potential and then loosely by DFT, which in a few left the potential's cell as it was.", "A label such as Na1 counts that element's sites, in the structure's order.", "The formation energy is relative to bcc Na, diamond Si and N₂ molecules.", "Our list of phases has no other structure of this formula, so none was compared.", "The relaxed crystal is itself among the listed phases, one from the Materials Project.", "The gap in r²SCAN is typically 20 to 30% too narrow, by our tests."], "values": {"formation_energy_eV_per_atom": -0.961, "energy_above_hull_meV_per_atom": 55, "cohesive_energy_eV_per_atom": 4.7, "band_gap_eV": 3.47, "gap_is_direct": false, "least_direct_gap_eV": 3.75, "density_g_per_cm3": 2.84, "volume_Å3_per_atom": 11.85, "magnetic_order": "none", "dimensions_of_bonding": 3, "is_polar": false, "nearest_neighbours_Å": {"Si–N": 1.67, "Na–N": 2.31}, "neighbours": {"Na1": "8 N at 2.31 to 3.09 Å and 2 Si at 2.83 and 2.85 Å [2 more Si at 3.01 to 3.07 Å]", "Na2": "6 N at 2.34 to 2.87 Å", "Na3": "6 N at 2.32 to 2.92 Å and 1 Si at 2.91 Å [1 more N at 3.51 Å]", "Si1, Si2 and Si3": "4 N at 1.67 to 1.82 Å and 1 Si at 2.37 to 2.43 Å [SiN₄, with angles of 90 to 123°]", "N1 and N5": "3 Si at 1.76 to 1.82 Å and 3 Na at 2.57 to 2.96 Å", "N2": "2 Si at 1.74 and 1.75 Å (86° apart) and 4 Na at 2.34 to 2.41 Å", "N3": "2 Si at 1.67 and 1.72 Å (139° apart) and 4 Na (2 at 2.31 to 2.51 and 2 at 2.87 to 2.92 Å)", "N4": "2 Si at 1.70 and 1.75 Å (90° apart) and 4 Na (3 at 2.32 to 2.51 and 1 at 2.98 Å)"}, "shortest_distances_of_other_pairs_Å": {"Na–Na": 2.94}, "lowest_mixture_of_other_formulas": [{"formula": "NaSi2N3", "space_group": "Cmc2_1", "share_of_atoms": 0.545, "formation_energy_eV_per_atom": -1.218, "structure_is_from": "the Materials Project"}, {"formula": "Na2SiN2", "space_group": "Pbcn", "share_of_atoms": 0.455, "formation_energy_eV_per_atom": -0.775, "structure_is_from": "Alexandria"}], "energy_above_that_mixture_meV_per_atom": 55}, "structure": {"cell": {"a": 5.314, "b": 6.717, "c": 7.907, "alpha": 108.32, "beta": 97.86, "gamma": 97.75}, "sites": [["Na", "2i", 0.1482, 0.3345, 0.3953], ["Na", "2i", 0.1551, 0.1182, 0.7185], ["Na", "2i", 0.3346, 0.9299, 0.1194], ["Si", "2i", 0.1927, 0.4559, 0.084], ["Si", "2i", 0.3994, 0.6121, 0.7879], ["Si", "2i", 0.4187, 0.8185, 0.4784], ["N", "2i", 0.1377, 0.5509, 0.8976], ["N", "2i", 0.2771, 0.0156, 0.4251], ["N", "2i", 0.2947, 0.7038, 0.6225], ["N", "2i", 0.3334, 0.2374, 0.0445], ["N", "2i", 0.4309, 0.6104, 0.2747]], "relaxed_in": "r²SCAN", "before_relaxation": {"source": "a calculated one from the Materials Project", "space_group": "P-1", "cell": {"a": 5.365, "b": 6.786, "c": 7.97, "alpha": 108.21, "beta": 97.59, "gamma": 97.83}, "sites": [["Na", "2i", 0.147, 0.3344, 0.3974], ["Na", "2i", 0.1541, 0.1173, 0.7194], ["Na", "2i", 0.3332, 0.9307, 0.1191], ["Si", "2i", 0.1924, 0.4568, 0.0848], ["Si", "2i", 0.4005, 0.6118, 0.7879], ["Si", "2i", 0.4191, 0.8186, 0.479], ["N", "2i", 0.1385, 0.5512, 0.8984], ["N", "2i", 0.2776, 0.0153, 0.4258], ["N", "2i", 0.2949, 0.7041, 0.6236], ["N", "2i", 0.3333, 0.2388, 0.0454], ["N", "2i", 0.4294, 0.6101, 0.2756]]}}, "notes_on_the_results": {"notes": ["Through its 8 N, Na1 shares faces with 2 Na and 3 Si, edges with 3 Na and 3 Si, and corners with 13 Na and 4 Si. Through its 6 N, Na2 shares a face with 1 Na, edges with 3 Na and 4 Si, and corners with 9 Na (Na–N–Na 81 to 171°) and 6 Si. Through its 6 N, Na3 shares faces with 2 Na, edges with 1 Na and 5 Si, and corners with 10 Na (Na–N–Na 81 to 171°) and 4 Si. Through its 4 N, Si1 shares a face with 1 Na, edges with 2 Na and 2 Si, and corners with 7 Na and 3 Si (Si–N–Si 121 to 149°). Through its 4 N, Si2 shares a face with 1 Na, edges with 5 Na and 1 Si, and corners with 3 Na and 4 Si (Si–N–Si 121 to 149°). Through its 4 N, Si3 shares a face with 1 Na, edges with 5 Na and 1 Si, and corners with 4 Na and 3 Si (Si–N–Si 132 to 139°).", "No moments survive from a start with parallel spins.", "The band gap is indirect, from a point near k = (−0.18, 0.38, 0.2) to Γ. The least direct gap lies at Γ. Here k is in the reciprocal axes of the conventional cell."]}, "run_times": {"relaxation_and_ground_state": ["The learned potential PET-MAD, first guess at the structure, which DFT may not use (22 atoms): 14 s on 4 vCPUs (AMD EPYC).", "r²SCAN single point, 2 runs (22 atoms): 8 s (45 k-points, spin-polarised) and 21 s (168 k-points) on 16 vCPUs (Intel Xeon).", "r²SCAN relaxation (22 atoms, 45 k-points, 6 steps): 10 s on 16 vCPUs (Intel Xeon).", "r²SCAN single point with band energies, 3 runs (22 atoms, 45 k-points): from 6 s (bands at 15 k-points) to 13 s (bands at 155 k-points) on 16 vCPUs (Intel Xeon), summing to 28 s.", "Together these used 19 vCPU-minutes."]}}